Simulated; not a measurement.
{"formula": "Cd2ZnTe2Se", "space_group": "Cmc2_1", "property": "point defect", "of": {"defect": "interstitial H"}, "method": {"name": "HSE06 supercell at one k-point, with the atoms held where r²SCAN+rVV10 left them after a search in PBEsol, and corrected for its size", "program": "VASP 6.6.1, with our DFT code for the band gap and the permittivities, and pydefect 0.10.1 for the correction", "known_error": "Hydrogen's levels were 0.09 eV from measured ones on average in eight semiconductors."}, "notes": ["Charges from +1 to −1 were calculated, in a supercell of 48 atoms whose images lie 10.4 Å apart. There, at one mean-value k-point, away from Γ, VASP relaxed eleven defect structures with PBEsol, and then, with r²SCAN+rVV10, the best at each charge that the defect held. A relaxation stops, often at its first step in the second functional, once it is predicted to gain under 4 meV more in the first or 8 meV in the second, and that gain is counted. One that runs out of steps may have up to 50 meV left. The size correction (after Kumagai and Oba) uses a static permittivity of 10.0 to 10.5 by axis.", "Only its likeliest places were calculated, so a lower one may have been missed. Only the nearest neighbours are listed, so longer bonds may be left out.", "The remaining notes are on the crystal's structure and ground state.", "The gap in r²SCAN+rVV10 is typically 20 to 30% too narrow, by our tests.", "With spin–orbit coupling a gap in r²SCAN+rVV10 is usually too narrow, so it needn't be nearer the real one than the gap without."], "structure": {"cell": {"a": 13.283, "b": 7.594, "c": 7.158}, "sites": [["Cd", "8b", 0.1564, 0.1779, 0], ["Zn", "4a", 0, 0.3558, 0.4768], ["Te", "8b", 0.1562, 0.1794, 0.6063], ["Se", "4a", 0, 0.3562, 0.1321]], "relaxed_in": "r²SCAN+rVV10", "starting_structure": "a calculated one from the Alexandria database"}, "values": {"host_band_gap_eV": 1.75, "stable_charges": [1, -1], "transition_levels": [{"charges": "+1/-1", "above_valence_band_eV": 1.22, "below_conduction_band_eV": 0.53}]}, "ground_state": {"method": "r²SCAN+rVV10", "program": "our DFT code", "energy_above_hull_meV_per_atom": 30, "magnetic_order": "none"}, "notes_on_the_results": {"notes": ["VASP then ran HSE06 on four of the defect's structures and on the perfect cell, with the atoms held. Those are the states that were stable in r²SCAN or might become so, and the hybrid hasn't tested any other charge. The valence-band top is the perfect cell's highest level, moved by r²SCAN's step from its k-point to the true top, and the gap of 1.7 eV is HSE06's by our DFT code. These values leave out spin–orbit coupling, which narrows the ground state's gap by 0.20 eV.", "As the Fermi level rises through the gap, the defect's charge goes from +1 to −1. (+1/−1) lies 1.22 eV above the valence-band top and 0.53 eV below the conduction-band bottom. It takes more than one electron at once (negative U), and there the charge 0 lies 0.51 eV higher by a hydrogen-like estimate.", "Counting from the valence-band top, the study from r²SCAN+rVV10's energies, in the same gap, has (+1/−1) at 1.03 eV.", "At a charge of +1, it has 1 Se at 1.48 Å, and one Zn atom has moved 0.8 Å away from it. At a charge of −1, it has 1 Zn at 1.58 Å, and one Zn atom has moved 1.1 Å towards it."]}, "run_times": {"this_property": ["Our DFT code, r²SCAN single point, 2 runs (12 atoms): 11 s (36 k-points) and 20 s (120 k-points) on 4 vCPUs (AMD EPYC 9R45).", "Our DFT code, r²SCAN single point with band energies, 3 runs (12 atoms): from 31 s (64 k-points, bands at 4 k-points) to 43 s (36 k-points, bands at 51 k-points) on 4 vCPUs (Intel Xeon), summing to 1.9 min.", "Our DFT code, HSE06 single point (12 atoms, 48 k-points): 3.2 min on 16 vCPUs (AMD EPYC).", "Our DFT code, r²SCAN DFPT Γ-point phonons, permittivity and Born charges with their ground state (12 atoms, 72 k-points, 6×6×6 k-mesh for the density and further k-points of its own for the field's response): 3.8 min on 16 vCPUs (Intel Xeon).", "pydefect, finite-size charge corrections, 17 runs: 2 to 5 s each on 4 vCPUs, summing to 39 s.", "Its runs, timed or not, include those on the perfect crystal, and the semilocal search for the defect's structures."]}}